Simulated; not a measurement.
{"material": "amorphous Ti₅₄Ni₄₆", "nominal_atomic_percent": {"Ni": 46.0, "Ti": 54.0}, "how_its_cells_were_made": "The learned potential PET-MAD-S 1.6 cooled 6 melts of about 100 atoms (starting temperature 1500 to 1700 K) at 12 to 13 K/ps, with its pressure corrected to DFT's, to 45% of their starting temperature, and then to 300 K in a few ps. VASP, in r²SCAN at one k-point, without spin, then relaxed each glass's atoms and volume at 0 K. So fast a quench leaves more disorder than a real glass has, and the composition may really crystallise or unmix.", "cell": "Number 4 of 6. One cell's values scatter about the glass's.", "atoms_in_the_cell": {"Ni": 46, "Ti": 54}, "structure": {"method": "A learned potential's quench, relaxed in r²SCAN by VASP.", "cubic_cell_side_angstrom": 11.154, "positions_angstrom": {"Ni": [[9.87, 8.65, 1.65], [10.63, 5.05, 2.41], [1.5, 10.5, 8.95], [10.22, 7.98, 5.62], [3.02, 4.07, 7.91], [4.89, 0.47, 10.77], [4.61, 4.47, 0.21], [1.97, 5.56, 3.47], [5.05, 4.36, 6.25], [10.8, 2.56, 1.54], [8.39, 2.44, 0.87], [8.85, 0.98, 7.51], [1.67, 6.39, 7.85], [2.07, 1.11, 4.36], [2.81, 10.38, 2.83], [1.27, 2.73, 6.01], [6.38, 6.59, 6.45], [0.81, 3.2, 3.56], [9.96, 10.37, 6.24], [5.25, 2.38, 4.66], [2.53, 8.62, 1.07], [2.84, 8.65, 7.33], [5.41, 1.71, 8.77], [8.64, 6.81, 2.68], [9.4, 7.73, 9.11], [4.8, 6.54, 10.01], [2.62, 5.06, 5.91], [8.87, 0.88, 10.17], [9.17, 5.48, 4.62], [2.17, 7.96, 3.26], [7.44, 4.64, 10.72], [5.18, 10.74, 1.99], [5.28, 0.24, 6.74], [5.18, 8.47, 8.61], [10.04, 10.33, 8.75], [6.18, 6.47, 3.08], [7.03, 8.36, 10.16], [8.51, 1.23, 4.79], [10.3, 2.48, 8.92], [1.9, 1.89, 8.51], [2.59, 11.08, 6.64], [3.45, 8.99, 4.97], [7.39, 4.51, 7.2], [1.02, 3.34, 10.41], [9.2, 4.98, 8.99], [7.5, 10.56, 6.16]], "Ti": [[6.83, 2.03, 6.51], [1.51, 1.28, 1.88], [10.08, 4.11, 11.13], [7.54, 7.75, 4.69], [6.69, 10.58, 3.93], [5.29, 4.08, 8.8], [8.23, 8.74, 7.37], [2.7, 10.7, 0.15], [9.44, 3.21, 3.54], [0.89, 6.69, 0.99], [7.09, 6.4, 8.85], [9.43, 0.39, 1.81], [9.59, 6.16, 6.98], [6.88, 2.05, 2.88], [9.46, 3.24, 6.52], [2.72, 5.15, 10.06], [5.0, 9.04, 11.15], [4.12, 6.45, 7.55], [0.2, 0.88, 10.49], [0.54, 4.16, 7.99], [7.0, 4.41, 4.73], [3.92, 10.65, 8.69], [9.13, 6.82, 0.22], [4.17, 0.16, 4.58], [0.16, 6.35, 9.64], [4.33, 6.32, 4.62], [0.28, 4.85, 5.21], [1.73, 7.26, 5.59], [3.15, 3.43, 4.27], [0.29, 8.64, 7.75], [7.9, 2.82, 9.06], [6.91, 10.92, 8.81], [4.77, 8.64, 2.95], [4.14, 1.77, 2.03], [1.1, 9.89, 5.11], [0.25, 9.05, 10.7], [5.07, 4.29, 2.56], [7.45, 8.87, 1.92], [2.64, 8.03, 9.75], [0.25, 0.78, 7.28], [5.39, 9.0, 6.32], [10.83, 1.04, 4.36], [0.54, 9.86, 2.31], [6.25, 6.53, 0.72], [2.04, 4.03, 1.48], [3.74, 2.13, 6.84], [8.84, 9.66, 10.68], [10.94, 7.3, 3.48], [3.58, 6.54, 1.52], [7.87, 4.6, 1.98], [6.98, 0.13, 0.57], [9.35, 9.73, 4.02], [3.2, 2.26, 10.49], [6.07, 2.66, 0.11]]}}, "density": {"method": "The volume that VASP's r²SCAN gave after the learned potential's quench.", "known_error": "Against 31 measured amorphous metals it was 3% high on average, and its root-mean-square error in a change was 9%.", "g_per_cm3": 6.32}, "resistivity": {"method": "Calculated by the Kubo–Greenwood formula, in r²SCAN without spin, by our plane-wave PAW DFT code, at 500 eV on a shifted 3×3×3 mesh. The formula's delta function is broadened to a half-width of 0.1 eV at 1/e of its height. The conductivity is averaged over the axes. The structure is VASP's relaxed one, with no thermal motion, so the temperature enters only by the Fermi function. Spin–orbit coupling, localisation beyond the cell, and a real sample's impurities, voids and surfaces are left out.", "known_error": "It narrowly missed our bar on 93 measured amorphous metals with under 40% of Mn, Fe and Co. It was about 10% low on average, and the root-mean-square error of the logarithm was 26% (32% among films), against 53% for one constant. By a split made afterwards, the 71 that are based on transition metals give 21% against 28%, with 83% of clearly different pairs in the right order, where our bar is 85%. All ten that measure over 300 µΩ cm came out at 0.4 to 0.7 of that. Only one of the 93 held nitrogen, and none was a boride or phosphide of an early transition metal.", "cautions": ["Some of these results are doubtful; see the notes after them."], "at_300_k_microohm_cm": 192.0, "at_other_broadenings_microohm_cm": {"0.05 eV": 185.0, "0.2 eV": 188.0, "0.4 eV": 179.0}, "notes_on_the_results": {"cautions": ["In this cell, the program found no broadening at which the conductivity is level at 300 K.", "Among the checked alloys that were calculated at 100 to 200 µΩ cm, one constant did as well as this method (22%), so a small difference from another such alloy may not be real."]}}, "density_of_states": {"method": "Our sums over the same levels, in r²SCAN without spin, by our plane-wave PAW DFT code, each broadened by exp(−x²/s²) with s = 0.15 eV, and counting both spins.", "known_error": "It wasn't checked against measurements. A measured Sommerfeld coefficient is larger than the bare one, by the electrons' coupling to vibrations and spins.", "at_the_fermi_level_per_ev_and_atom": 0.93}, "run_times": ["r²SCAN ground state and Kubo–Greenwood sums in our DFT code (100 atoms): 286 s on 16 vCPUs (AMD EPYC)."]}